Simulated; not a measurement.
{"formula": "CaRhPdSn2", "space_group": "P4/nmm", "property": "electric field gradients and quadrupole couplings", "method": {"name": "r²SCAN", "program": "our DFT code", "known_error": "In our tests on 74 crystals, 83 quadrupole couplings of various elements lay typically 10% from the measured ones, and within 25% four times in five, though small ones can be far off."}, "notes": ["The gradients are for atoms at rest. Vzz is the tensor's principal value of largest size. A coupling is the size of eQVzz/h, for the isotope's tabulated quadrupole moment Q (Stone, IAEA, INDC(NDS)-0833, 2021). A site's number counts its element's sites in the structure's order.", "Spin–orbit coupling is left out, which can move the gradients at and beside Sn. In our tests it moved some heavy elements' by next to nothing, and Bi's in Bi₂Se₃ by over half.", "The gradient at Pd is what is left of large parts that cancel. In our repeats of gradients over 0.3 × 10²¹ V/m² that passed our other checks, our DFT code's and VASP's sizes differed by over a quarter at 3 of 36 sites of Pd and 12 of 55 of Pt."], "caution": "Some of these results are doubtful; see the notes after them.", "values": {"sites": {"Ca": {"Vzz_1e21_V_per_m2": 0.22, "asymmetry": 0.0, "Vzz_axis": "along c", "isotope": "43Ca", "quadrupole_coupling_size_MHz": 0.222, "highest_NQR_line_MHz": 0.048}, "Rh": {"Vzz_1e21_V_per_m2": 1.59, "asymmetry": 0.0}, "Pd": {"Vzz_1e21_V_per_m2": -4.05, "asymmetry": 0.0, "isotope": "105Pd", "quadrupole_coupling_size_MHz": 64.7, "highest_NQR_line_MHz": 19.4}, "Sn1": {"Vzz_1e21_V_per_m2": -13.5, "asymmetry": 0.0}, "Sn2": {"Vzz_1e21_V_per_m2": -5.35, "asymmetry": 0.0}}}, "structure": {"origin_choice": 2, "cell": {"a": 4.397, "c": 11.22}, "sites": [["Ca", "2c", 0.25, 0.25, 0.2412], ["Rh", "2a", 0.75, 0.25, 0], ["Pd", "2c", 0.25, 0.25, 0.6411], ["Sn", "2b", 0.75, 0.25, 0.5], ["Sn", "2c", 0.25, 0.25, 0.8756]], "relaxed_in": "r²SCAN", "starting_structure": "a calculated one from the Open Quantum Materials Database"}, "ground_state": {"method": "r²SCAN", "program": "our DFT code", "energy_above_hull_meV_per_atom": 10, "magnetic_order": "none"}, "notes_on_the_results": {"notes": ["At Rh, Pd, Sn1 and Sn2, a coarser mesh of k-points may change the gradient by up to a quarter, or by 0.04 × 10²¹ V/m² where it is small."]}, "run_times": {"this_property": ["Our DFT code, r²SCAN single point with electric field gradients (10 atoms, 1,690 k-points): 18 s on 16 vCPUs (AMD EPYC).", "Our DFT code, r²SCAN single point with electric field gradients (10 atoms, 800 k-points): 31 s on 4 vCPUs (AMD EPYC).", "Together these used 6.9 vCPU-minutes."]}}